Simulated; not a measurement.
{"fragment": "PO", "formula": "PO", "face": "Mo(110)", "about": "Part of a network of reactions for the thermal atomic layer deposition of Mo on itself. The slab was cut from the crystal at rev-vdW-DF2's lattice (a = 3.149 Å), and is 6.7 Å thick, with its lowest 50% of atoms held. In rev-vdW-DF2's tests of this slab with Cl, CO and an adatom, a finer k-mesh than the energies' moved an energy of adsorption by up to 0.03 eV (1.5%), a wider cell (where the site was the same) by 0.02 eV (0.8%), and more held layers by 0.02 eV (0.9%), where the percentages are of those energies' mean size. ", "method": "Plane-wave PAW DFT. rev-vdW-DF2 made the structures and vibrations, from starts that learned potentials proposed, and r²SCAN+rVV10, optB88-vdW and RPBE are single points on those structures. optB88-vdW is close kin to rev-vdW-DF2, so their agreement shows little, and RPBE has no dispersion, so it binds large fragments too weakly. A star marks what is adsorbed. Each fragment is alone in its cell on a clean face, where a film that grows is crowded and rough. Energies are electronic, with no zero-point energy unless they say so. The slab is Mo64, with its lowest 32 atoms held, in a cell of 1.12 nm² by 22.5 Å, with a dipole correction. Its k-mesh is 2×2 shifted for structures and 3×3 for energies, which are extrapolated from a Gaussian smearing of 0.2 eV. Each energy had a search for lower electronic states. rev-vdW-DF2's also tested for a magnet, and the other methods have spin only where it found one. Free molecules and solids were relaxed in rev-vdW-DF2 too, in cells and meshes of their own, and each method has one cutoff for them and the slab. Atoms count as bonded within 1.22 times the sum of their covalent radii plus 0.1 Å, and hollows of different stacking aren't told apart. Wavenumbers are with the slab held still, so by the reduced mass the stretch of a bond to one of its atoms is too low, by up to about half where that atom is much the lighter.", "search": "The learned potential PET-MAD relaxed 40 starts, which were made by docking it at random sites. It then tried 16 changes to the lowest. Another learned potential relaxed 48 more starts. DFT relaxed 5 of the proposed structures.", "known_errors": ["Against 9 binding energies of H, O and small molecules on Ru, Rh and Ir, derived from measurements, the mean absolute error was 0.33 eV (29% of the mean size) in rev-vdW-DF2, 0.49 (43%) in r²SCAN+rVV10, 0.33 (29%) in optB88-vdW and 0.29 (25%) in RPBE. In rev-vdW-DF2, all of them were too strong. RPBE's error is mostly that of NH₃ and two alkanes, which it binds too weakly or not at all. In rev-vdW-DF2, 7 differences between them of over 0.2 eV (0.61 on average) were 25% off, and 100% had the right sign. So rev-vdW-DF2 missed our pass mark (0.2 eV and 25%, with differences under 50% off and 85% right in sign). Trends between faces are barely tested. No measured case had a halogen, a precursor or a large ligand, or was on Mo or a compound.", "No measured case had B, Si, P, a bare cluster or a C–C scission, and the error in an energy of formation grows with each atom.", "A random 75 early fragments were searched again, about three times as hard and from another seed. In rev-vdW-DF2 that found a state over 0.1 eV lower (3% of a mean formation energy) in 6 of them, by at most 0.8 eV. The larger ones among them had had about 50 to 65 starts on PET-MAD, where later ones have 112."], "first_starts_that_became_something_else_on_PET-MAD": {"O* + P*": 9}, "formation_energy_eV": {"reaction": "H2O(g) + PH3(g) → PO* + 2.5 H2(g)", "rev-vdW-DF2": -2.48, "r²SCAN+rVV10": -2.53, "optB88-vdW": -2.51, "RPBE": -1.7, "range": "0.83 eV, 36% of their mean size (0.05 eV without RPBE)", "signs": "agree"}, "in_rev-vdW-DF2": {"bonded": "O to 2 Mo; P to 3 Mo", "bonds_to_the_slab_Å": {"O1–Mo(s)": [2.07, 2.16], "P2–Mo(s)": [2.41, 2.54, 2.68]}, "own_bonds_Å": {"O1–P2": 1.77}, "bader_charge_e": -1.08, "bader_charges_e": {"O1": -1.21, "P2": 0.13}, "work_function_eV": {"clean": 4.84, "with_it": 4.98}, "d_band_centre_of_the_bonded_atoms_when_clean_eV": -0.21, "largest_move_of_a_slab_atom_Å": 0.13, "wavenumbers_cm-1": "119 212 288 301 377 517", "poses_and_their_eV_above_it_on_the_structures_mesh": [["O to 2 Mo; P to 3 Mo", 0.0], ["O to 1 Mo; P to 3 Mo", 0.55]], "structure_Å": "O1 0.00 0.00 1.68; P2 0.51 -1.68 1.88; Mo(s) -1.49 0.14 0.11; Mo(s) 1.29 0.14 0.07; Mo(s) -0.67 -2.57 -0.02; Mo(s) 2.15 -2.41 0.08"}, "run_times": ["a search for a fragment's poses with the learned potential PET-MAD (66 atoms): 108 s on 16 vCPUs (AMD EPYC).", "relaxations with a learned potential, and not DFT (66 atoms): 5 s on one shared H100.", "rev-vdW-DF2 relaxation of a slab, 6 runs (64 to 66 atoms): 29 to 134 s each on 16 vCPUs (AMD EPYC).", "rev-vdW-DF2 single point on a slab, with a search for lower electronic states, 3 runs (64 to 66 atoms): 19 to 345 s each on 16 vCPUs (AMD EPYC).", "r²SCAN+rVV10 single point on a slab, with a search for lower electronic states, 2 runs (64 to 66 atoms): 123 to 171 s each on 16 vCPUs (AMD EPYC).", "optB88-vdW single point on a slab, with a search for lower electronic states, 2 runs (64 to 66 atoms): 37 to 72 s each on 16 vCPUs (AMD EPYC).", "RPBE single point on a slab, with a search for lower electronic states, 2 runs (64 to 66 atoms): 32 to 41 s each on 16 vCPUs (AMD EPYC).", "rev-vdW-DF2 force constants of an adsorbate by finite differences in the DFT code (66 atoms): 243 s on 16 vCPUs (AMD EPYC)."]}